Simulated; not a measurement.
{"formula": "K2TeO3", "space_group": "P-3", "property": "large polarons", "method": {"name": "r²SCAN, by Fröhlich's model and Feynman's solution of it, from the band masses, the Born charges and the vibrations at Γ", "program": "dft", "known_error": "In our tests on six simple semiconductors and halides, the electrons' coupling lay within 20% of the value that follows from measurements in five (listed by Devreese, arXiv:cond-mat/0004497) and was half of it in CuCl (whose measured phonon we took from memory), and holes, edges of d or f bands and compounds of Pb, Bi or Po weren't tested."}, "notes": ["Spin–orbit coupling is left out. Where an edge is made of the levels of Te, other than s levels, it can change that carrier's mass severalfold, and the other values change with the mass.", "Masses are in electron masses, at the polar phonons' energy from each band edge, and α is the Fröhlich coupling. The model leaves out short-range forces, which can trap a carrier whatever its α.", "Here k is in the reciprocal vectors of the cell that is given.", "The remaining notes are on the crystal's structure and ground state.", "The gap in r²SCAN is typically 20 to 30% too narrow, by our tests."], "structure": {"cell": {"a": 6.293, "c": 7.045}, "sites": [["K", "1a", 0, 0, 0], ["K", "1b", 0, 0, 0.5], ["K", "2d", "1/3", "2/3", 0.1211], ["Te", "2d", "1/3", "2/3", 0.6419], ["O", "6g", 0.1058, 0.3792, 0.7635]], "relaxed_in": "r²SCAN", "starting_structure": "a measured one from the Crystallography Open Database"}, "values": {"electron_frohlich_coupling": 4.93, "electron_polaron_binding_meV": 178, "electron_polaron_mass_m_e": 4.5, "hole_frohlich_coupling": 7.57, "hole_polaron_binding_meV": null, "hole_polaron_mass_m_e": null, "mean_longitudinal_polar_phonon_meV": 33}, "ground_state": {"method": "r²SCAN", "program": "dft", "energy_above_hull_meV_per_atom": 0, "magnetic_order": "none"}, "notes_on_the_results": {"notes": ["ε∞ is 2.71 and ε₀ is 6.60, and 1/ε∞ − 1/ε₀, as a mean over directions, is 0.217. The longitudinal polar modes that screen most lie between 18 and 95 meV. One mean stands for them only roughly.", "Electrons, at a point near k = (0.33, 0.33, 0.2): the conductivity mass is 1.2, and α uses ⟨√m⟩² = 1.2. Summed over the polar modes, α is 4.93, and with a mean phonon of 33 meV the length √(ħ/2mω) is 9.9 Å. The polaron is bound by 178 meV, and its mass is 4.5.", "Holes, at A: the conductivity mass is 2.5, and α uses ⟨√m⟩² = 2.7. Summed over the polar modes, α is 7.57, and with a mean phonon of 33 meV the length √(ħ/2mω) is 6.5 Å. The polaron is bound by 300 meV, and its mass is 120. With the band's anisotropy, the coupling is taken to add to the polaron's mass as α = 8.58 would in a round band. By direction and band, the masses run from about 1.3 to 4.3 or more, so one mass stands for them only roughly. The polaron's binding and mass count as no value, since so strongly coupled a carrier may well trap itself and hop, which a large polaron's model doesn't describe."]}, "run_times": {"this_property": ["r²SCAN DFPT Γ-point phonons, permittivity and Born charges with their ground state (12 atoms, 4×4×4 k-mesh, further k-points of its own for the field's response): 24 s on 16 vCPUs (AMD EPYC).", "r²SCAN single point with band energies, 2 runs (12 atoms, 4×4×4 k-mesh): 5 s (bands at 77 k-points) and 7 s (bands at 134 k-points) on 16 vCPUs (AMD EPYC).", "r²SCAN single point with band energies (12 atoms, 4×4×4 k-mesh, bands at 1 k-point): 6 s on 4 vCPUs (Intel Xeon).", "Together these used 10 vCPU-minutes."]}}